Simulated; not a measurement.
{"formula": "CuP2Se", "space_group": "Pbca", "property": "point defect", "of": {"defect": "Se vacancy"}, "method": {"name": "r²SCAN+rVV10 supercell at one k-point, searched from several starting structures in PBEsol, corrected for its size, and set against HSE06's band edges", "program": "VASP 6.6.1, with our DFT code for the band edges and the permittivity, and pydefect 0.10.1 for the correction", "known_error": "Seven anion vacancies' levels were 0.6 eV from measured ones on average; formation energies were 0.5 eV off for Schottky and Frenkel pairs, nearly all in halides, and a like calculation of neutral oxygen vacancies was 0.8 eV off."}, "notes": ["Charges from +2 to −2 were calculated, in a supercell of 128 atoms whose images lie 12.9 Å apart. There, at one mean-value k-point, away from Γ, VASP relaxed 13 defect structures with PBEsol, and then, with r²SCAN+rVV10, the best at each charge that the defect held. A relaxation stops, often at its first step in the second functional, once it is predicted to gain under 4 meV more in the first or 8 meV in the second, and that gain is counted. One that runs out of steps may have up to 50 meV left. The size correction (after Kumagai and Oba) uses a static permittivity of 10.3 to 14.8 by axis.", "The remaining notes are on the crystal's structure and ground state.", "r²SCAN+rVV10 puts Cu's and Ag's filled d levels too high, so such a compound's gap is typically 0.6 to 1.1 eV too narrow, and can close."], "values": {"host_band_gap_eV": 1.46, "stable_charges": [0], "transition_levels": [], "formation_energy_with_fermi_level_at_valence_band_top_eV": {"0": 1.47}, "formation_energy_with_fermi_level_in_mid_gap_eV": 1.47, "growth_for_these_energies": {"favours_the_defect": "most", "chemical_potentials_from_elements_at_0_K_eV": {"Se": -0.18}, "in_equilibrium_with": ["solid CuP₂ from the Materials Project"]}, "opposite_growth": {"chemical_potentials_from_elements_at_0_K_eV": {"Se": -0.05}, "in_equilibrium_with": ["solid PSe from the Materials Project", "solid Cu₃PSe₄ from the Materials Project"], "adds_to_formation_energy_eV": 0.13}}, "structure": {"cell": {"a": 5.596, "b": 6.492, "c": 16.638}, "sites": [["Cu", "8c", 0.1613, 0.0742, 0.1205], ["P", "8c", 0.1975, 0.7161, 0.4072], ["P", "8c", 0.1959, 0.52, 0.996], ["Se", "8c", 0.0095, 0.7447, 0.6807]], "relaxed_in": "r²SCAN+rVV10", "starting_structure": "a calculated one from the Materials Cloud three-dimensional crystals database, as copied in the data set Massive Atomic Diversity"}, "ground_state": {"method": "r²SCAN+rVV10", "program": "our DFT code", "energy_above_hull_meV_per_atom": 0, "magnetic_order": "none"}, "notes_on_the_results": {"notes": ["Aligned by the mean electrostatic potential, HSE06's valence-band top lies 0.44 eV below r²SCAN+rVV10's, and its conduction-band bottom 0.15 eV above r²SCAN+rVV10's, whose gap is 0.87 eV with the supercell's settings. Unless it is said below, a deep level stays put while those edges move, so its depth changes by that edge's shift.", "The defect is neutral at every Fermi level, with no level in the gap.", "At a charge of 0, its nearest P (at first 2.29 Å away) moves about 0.25 Å inwards, and its 2 nearest Cu (at first 2.40 to 2.45 Å away) move about 0.55 Å outwards."]}, "run_times": {"this_property": ["Our DFT code, r²SCAN single point (32 atoms, 18 k-points): 38 s on 4 vCPUs (Intel Xeon).", "Our DFT code, r²SCAN single point (32 atoms, 72 k-points): 14 s on 16 vCPUs (AMD EPYC).", "Our DFT code, r²SCAN single point with band energies, 3 runs (32 atoms, 40 k-points): from 19 s (bands at 23 k-points) to 37 s (bands at 79 k-points) on 16 vCPUs (AMD EPYC), summing to 80 s.", "Our DFT code, HSE06 single point with band energies (32 atoms, 30 k-points, bands at 4 k-points): 69 min on 32 vCPUs (AMD EPYC).", "Our DFT code, r²SCAN single point with band energies (32 atoms, 36 k-points, bands at 4 k-points): 17 s on 16 vCPUs (AMD EPYC).", "Our DFT code, r²SCAN DFPT Γ-point phonons, permittivity and Born charges with their ground state (32 atoms, 40 k-points, further k-points of its own for the field's response): 4.0 min on 16 vCPUs (AMD EPYC).", "pydefect, finite-size charge corrections, 10 runs: 2 to 4 s each on 4 vCPUs (AMD EPYC), summing to 30 s.", "Its runs, timed or not, include those on the perfect crystal, and any on an element, but not those behind its hull of competing phases."]}}